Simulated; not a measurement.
{"formula": "LaPd6Te2", "space_group": "I4mm", "property": "electric field gradients and quadrupole couplings", "method": {"name": "r²SCAN", "program": "our DFT code", "known_error": "In our tests on 74 crystals, 83 quadrupole couplings of various elements lay typically 10% from the measured ones, and within 25% four times in five, though small ones can be far off."}, "notes": ["The gradients are for atoms at rest. Vzz is the tensor's principal value of largest size. A coupling is the size of eQVzz/h, for the isotope's tabulated quadrupole moment Q (Stone, IAEA, INDC(NDS)-0833, 2021). A site's number counts its element's sites in the structure's order.", "Spin–orbit coupling is left out, which can move the gradients at and beside Te. In our tests it moved some heavy elements' by next to nothing, and Bi's in Bi₂Se₃ by over half."], "caution": "Some of these results are doubtful; see the notes after them.", "values": {"sites": {"La": {"Vzz_1e21_V_per_m2": -1.59, "asymmetry": 0.0, "Vzz_axis": "along c", "isotope": "139La", "quadrupole_coupling_size_MHz": 7.9, "highest_NQR_line_MHz": 1.69}, "Pd1": {"Vzz_1e21_V_per_m2": -5.33, "asymmetry": 0.0, "isotope": "105Pd", "quadrupole_coupling_size_MHz": 85.0, "highest_NQR_line_MHz": 25.5}, "Pd2": {"Vzz_1e21_V_per_m2": -11.2, "asymmetry": 0.0, "isotope": "105Pd", "quadrupole_coupling_size_MHz": 179, "highest_NQR_line_MHz": 53.7}, "Pd3": {"Vzz_1e21_V_per_m2": 4.32, "asymmetry": 0.13, "isotope": "105Pd", "quadrupole_coupling_size_MHz": 69.0, "highest_NQR_line_MHz": 20.6}, "Pd4": {"Vzz_1e21_V_per_m2": 3.77, "asymmetry": 0.75, "isotope": "105Pd", "quadrupole_coupling_size_MHz": 60.1, "highest_NQR_line_MHz": 16.6}, "Te1": {"Vzz_1e21_V_per_m2": 3.84, "asymmetry": 0.0}, "Te2": {"Vzz_1e21_V_per_m2": -5.39, "asymmetry": 0.0}}}, "structure": {"cell": {"a": 4.165, "c": 21.148}, "sites": [["La", "2a", 0, 0, 0], ["Pd", "2a", 0, 0, 0.1993], ["Pd", "2a", 0, 0, 0.4979], ["Pd", "4b", 0, 0.5, 0.0998], ["Pd", "4b", 0, 0.5, 0.3982], ["Te", "2a", 0, 0, 0.3219], ["Te", "2a", 0, 0, 0.683]], "relaxed_in": "r²SCAN", "starting_structure": "a calculated one, made by putting other elements into a structure from the Materials Project or the Crystallography Open Database and relaxing it with the learned potential PET-OMat"}, "ground_state": {"method": "r²SCAN", "program": "our DFT code", "energy_above_hull_meV_per_atom": 95, "magnetic_order": "none"}, "notes_on_the_results": {"notes": ["The gradient at Pd1, Pd2, Pd3 and Pd4 is what is left of large parts that cancel. In our repeats of gradients over 0.3 × 10²¹ V/m² that passed our other checks, our DFT code's and VASP's sizes differed by over a quarter at 3 of 36 sites of Pd and 12 of 55 of Pt.", "At Pd1, Pd2, Pd3, Pd4, Te1 and Te2, a coarser mesh of k-points may change the gradient by up to a quarter, or by 0.04 × 10²¹ V/m² where it is small."]}, "run_times": {"this_property": ["Our DFT code, r²SCAN single point with electric field gradients (9 atoms, 2,304 k-points): 34 s on 16 vCPUs (AMD EPYC).", "Our DFT code, r²SCAN single point with electric field gradients (9 atoms, 1,125 k-points): 54 s on 4 vCPUs (AMD EPYC).", "Together these used 13 vCPU-minutes."]}}